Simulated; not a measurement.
{"formula": "NiCl2", "space_group": "R-3m", "property": "relaxed structure and ground state", "method": {"name": "B3LYP", "program": "dft", "in_general": "The crystal is relaxed with density functional theory in a plane-wave PAW code, using B3LYP, a hybrid functional that was fitted to molecules, with a fifth of exact exchange, with spin. DFT starts from a learned potential's guess (PET-MAD or PET-OMat) where that lies near the starting structure, and from the starting structure too where the guess goes far. A few collinear magnetic orders are tried wherever a moment survives, and the relaxation keeps the starting symmetry unless such an order lowers it. All this is at 0 K, for perfectly ordered crystals, without zero-point energy, spin–orbit coupling, a Hubbard U or long-range dispersion forces. Here r²SCAN relaxes each crystal first and searches its magnetic orders. B3LYP then relaxes it again on a coarser k-mesh, and its energy is corrected to the usual mesh by the change that r²SCAN shows between the two. In HSE06, where we tested it, that leaves an error of about 2 meV per atom in an insulator, and up to 20 in a metal. Where both functionals give a crystal no moments and a gap of over 0.15 eV, and r²SCAN shows that the coarser mesh displaces its structure, that is corrected in the same way.", "caveats": ["Elemental Ni's magnetic order and energy are in doubt, since its d orbitals have several states. In our tests in HSE06, a ferromagnet of lower symmetry lay 0.05 eV per atom below the cubic one that was compared."]}, "notes": ["Elemental Ni's magnetic order and energy are in doubt, since its d orbitals have several states. In our tests in HSE06, a ferromagnet of lower symmetry lay 0.05 eV per atom below the cubic one that was compared."], "caution": "Some of these results are doubtful; see the notes after them.", "values": {"volume_Å3_per_atom": 31.11, "density_g_per_cm3": 2.31, "formation_energy_eV_per_atom": -1.187, "band_gap_eV": 4.14, "least_direct_gap_eV": 4.24, "magnetic_order": "antiferromagnetic", "net_spin_moment_μB_per_formula_unit": 0.0, "largest_atomic_spin_moment_μB": 1.65}, "structure": {"cell": {"a": 3.555, "c": 25.58}, "sites": [["Ni", "3a", 0, 0, 0], ["Cl", "6c", 0, 0, 0.2816]], "relaxed_in": "B3LYP", "starting_structure": "a measured one from the Crystallography Open Database", "before_relaxation": {"space_group": "R-3m", "cell": {"a": 3.483, "c": 17.4}, "sites": [["Ni", "3a", 0, 0, 0], ["Cl", "6c", 0, 0, 0.2551]]}}, "measured": ["Measured at an unlisted temperature: a = 3.483 Å and c = 17.400 Å (Ferrari et al., Acta Crystallographica 16, 846, 1963; COD 2310380). The relaxed volume is 53.1% larger. In the measured cell, the relaxed fractional coordinates put every atom within 0.47 Å of its measured place."], "notes_on_the_results": {"notes": ["Relaxed NiCl₂: space group R-3m, 3 atoms in the primitive cell, 31.11 Å³ per atom, 2.31 g/cm³", "Neighbours: Ni has 6 Cl at 2.44 Å [NiCl₆ octahedron, angles 87 to 93°]. Cl has 3 Ni at 2.44 Å. The shortest Ni–Ni distance is 3.56 Å.", "The strongest bonds, judged by their lengths, form layers, and the shortest contact between those is Cl–Cl at 6.23 Å.", "Formation energy: −1.187 eV per atom, from ferromagnetic fcc Ni (space group Fm-3m) and Cl₂ molecules.", "Magnetism: antiferromagnetic, with no net moment. Spins are parallel out to 7.11 Å, and opposed in all of the Ni–Ni pairs at 8.77 Å and in none at 9.41 Å. The spins form alternating (001) layers, 8.5 Å apart. The moments within atomic spheres, whose radii are about 0.4 of each atom's shortest bond and so grow with it, are Ni ±1.65, Cl ±0.15 μB. r²SCAN searched the magnetic orders from nine collinear starts, and its best with opposed spins was then relaxed in B3LYP too. In B3LYP that lies 0.0 meV per Ni above parallel spins, give or take 12 on these k-meshes, which is too little to rank them. So that difference isn't given as the energy between orders. In r²SCAN itself, the best order with opposed spins lies 0.9 meV per Ni below parallel spins.", "r²SCAN had relaxed the crystal to 20.82 Å³ per atom.", "Band gap (B3LYP): 4.14 eV, indirect. The least direct gap is 4.24 eV. That is in the zone of the magnetic cell, which is twice as large as the crystal's primitive cell and folds its bands. On this structure r²SCAN's gap is 2.43 eV, and its least direct gap is 2.58 eV."], "on_the_method": {"caveats": ["Its layers, chains or molecules are all but unbound in this functional, so its volume probably depends on where the relaxation stopped."]}}, "run_times": {"this_calculation": ["r²SCAN single point, 17 runs: from 2 s (3 atoms, 108 k-points, light settings) to 18 s (6 atoms, 256 k-points, spin-polarised) on 4 vCPUs, summing to 1.9 min.", "r²SCAN relaxation, 2 runs (3 atoms, spin-polarised): 14 s (578 k-points, 2 steps) and 22 s (196 k-points, 10 steps) on 4 vCPUs (AMD EPYC).", "r²SCAN relaxation (6 atoms, 289 k-points, spin-polarised, 5 steps): 14 s on 16 vCPUs (AMD EPYC).", "B3LYP single point, 4 runs (spin-polarised): from 23 s (3 atoms, 98 k-points) to 41 s (6 atoms, 49 k-points) on 16 vCPUs, summing to 1.9 min.", "PBEsol+U single point, 2 runs (spin-polarised): 2 s (6 atoms, 25 k-points) and 2 s (3 atoms, 49 k-points) on 4 vCPUs.", "B3LYP relaxation, 4 runs (spin-polarised): from 42 s (3 atoms, 64 k-points, 2 steps) to 7.3 min (6 atoms, 49 k-points, 20 steps) on 16 vCPUs (AMD EPYC), summing to 13 min.", "r²SCAN single point with band energies, 2 runs (6 atoms, 256 k-points, spin-polarised): 22 s (bands at 32 k-points) and 24 s (bands at 59 k-points) on 4 vCPUs (AMD EPYC).", "B3LYP single point with band energies (6 atoms, 49 k-points, bands at 7 k-points, spin-polarised): 48 s on 16 vCPUs (AMD EPYC).", "Together these used 4.5 vCPU-hours."]}}